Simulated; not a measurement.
{"formula": "SrHfZr2N4", "space_group": "R3m", "property": "Bader charges", "method": {"name": "r²SCAN, with Bader's analysis of the density", "program": "our DFT code", "known_error": "In our tests on over 100 crystals, our DFT code's and VASP's mean charges of an element differed by 0.01 e in the median, and by about 0.3 e at most, in perchlorates, where our DFT code's match a calculation with all the electrons."}, "notes": ["Sites are numbered by element in the order of the structure's list, and are given only where an element's atoms differ by 0.05 e or more.", "A Bader charge is not an oxidation state: in a salt it's usually smaller, and in an alloy it also counts how the atoms share the space.", "Our own script averages the atoms' charges, and gives any maximum of the density on a bond between two like atoms of a non-metal or metalloid to those atoms.", "Electrons between the atoms, as in an electride, count as an atom's unless the density has a maximum there.", "The values leave out spin–orbit coupling."], "values": {"mean_charges_e": {"Sr": 1.33, "Hf": 2.26, "Zr": 2.07, "N": -1.93}, "charges_of_unlike_sites_e": {"Zr1": 1.97, "Zr2": 2.16, "N1": -1.97, "N2": -1.88, "N3": -1.9, "N4": -1.98}, "mean_basin_volumes_Å3": {"Sr": 15.8, "Hf": 11.0, "Zr": 11.5, "N": 13.7}}, "structure": {"cell": {"a": 3.283, "c": 33.651}, "sites": [["Sr", "3a", 0, 0, 0], ["Hf", "3a", 0, 0, 0.2456], ["Zr", "3a", 0, 0, 0.4997], ["Zr", "3a", 0, 0, 0.7541], ["N", "3a", 0, 0, 0.1274], ["N", "3a", 0, 0, 0.386], ["N", "3a", 0, 0, 0.6122], ["N", "3a", 0, 0, 0.8734]], "relaxed_in": "r²SCAN", "starting_structure": "a calculated one, made by putting other elements into a structure from the Materials Project or the Crystallography Open Database and relaxing it with the learned potential PET-OMat"}, "ground_state": {"method": "r²SCAN", "program": "our DFT code", "energy_above_hull_meV_per_atom": 19, "magnetic_order": "none"}, "run_times": {"this_property": ["Our DFT code, r²SCAN single point with Bader charges (8 atoms, 1,024 k-points): 27 s on 4 vCPUs (AMD EPYC)."]}}